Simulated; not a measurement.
{"formula": "NdCoSi3", "space_group": "I4mm", "property": "phonon spectrum", "method": {"name": "harmonic phonons by finite displacements in r²SCAN", "program": "Our DFT code for the forces and phonopy 4.13 for the interpolation, with our own scripts for the force constants and sums", "known_error": "In our tests on crystals that r²SCAN makes metals without moments, the entropy at 298 K was typically 2% from the measured one and at worst 13% too low (13 crystals), the highest optical frequency at Γ, without any longitudinal shift, typically 4% and at worst 14% (14), and the zone's boundary wasn't tested."}, "notes": ["The force constants are from frozen waves at 10 distinct wavevectors, on a superlattice that is at least 11 Å across.", "The electrons are smeared by 0.15 eV, which weakens any anomaly that comes from the Fermi surface.", "The sums over the modes are given whether or not the crystal survives to each temperature, and leave out anharmonicity, thermal expansion and the electrons' part.", "The sums also lack the part of the 4f electrons that are held in the core.", "The k-points can move a metal's low modes far: in our tests a denser mesh raised one by half in one metal, and made a large imaginary one real in another.", "An instability that the Fermi surface causes between the calculated wavevectors could be missed, as could a weak one to a uniform strain.", "The Debye temperature is that of a Debye spectrum with the same mean frequency, and can lie far from the usual one, which rests on the sound waves.", "The dispersion's lines are in the reciprocal axes of the conventional cell, and run from Γ up to the wave that doubles the primitive cell. A point with * is interpolated, which is least sure for the lowest branches, and can make a real mode imaginary.", "Wavevectors q are in the reciprocal axes of the conventional cell.", "Our tests of these vibrations against measurement had no crystal with a partly filled 4f shell in the core.", "The remaining notes are on the crystal's structure and ground state.", "Nd is calculated as trivalent, with its 4f electrons held in the core, so their moment and levels are left out. Its PAW file is pslibrary's, regenerated with an added f projector that was set by agreement with VASP."], "values": {"has_imaginary_modes": false, "highest_frequency_cm-1": 390, "optical_frequencies_at_gamma_cm-1": [141, 141, 158, 170, 170, 288, 288, 291, 346, 368, 377, 377], "frequencies_at_zone_boundary_cm-1": {"q = (0, 0, 1)": [84, 84, 128, 128, 128, 166, 166, 226, 287, 288, 288, 291, 374, 374, 374], "q = (1/2, 0, 1/2)": [100, 108, 127, 139, 152, 162, 196, 243, 263, 295, 309, 332, 351, 370, 377], "q = (1/2, 1/2, 0)": [103, 106, 113, 166, 177, 216, 234, 245, 296, 297, 329, 333, 337, 348, 390]}, "dispersion_cm-1": {"(ζ, 0, 0)": {"ζ = 0": [0, 0, 0, 141, 141, 158, 170, 170, 288, 288, 291, 346, 368, 377, 377], "ζ = 1/4*": [67, 69, 105, 142, 143, 165, 170, 206, 275, 284, 312, 337, 360, 377, 377], "ζ = 1/2": [105, 110, 128, 137, 154, 163, 201, 235, 265, 300, 310, 331, 349, 371, 377], "ζ = 3/4*": [100, 107, 114, 131, 157, 163, 199, 224, 276, 288, 295, 306, 361, 375, 377], "ζ = 1": [84, 84, 128, 128, 128, 166, 166, 226, 287, 288, 288, 291, 374, 374, 374]}, "(ζ, ζ, 0)": {"ζ = 0": [0, 0, 0, 141, 141, 158, 170, 170, 288, 288, 291, 346, 368, 377, 377], "ζ = 1/8*": [46, 48, 81, 144, 146, 154, 177, 188, 280, 284, 303, 341, 363, 373, 382], "ζ = 1/4": [78, 87, 125, 147, 157, 177, 194, 216, 280, 289, 318, 329, 358, 361, 389], "ζ = 3/8*": [97, 102, 120, 164, 165, 210, 215, 239, 289, 297, 326, 331, 343, 352, 391], "ζ = 1/2": [103, 106, 113, 166, 177, 216, 234, 245, 296, 297, 329, 333, 337, 348, 390]}, "(0, 0, ζ)": {"ζ = 0": [0, 0, 0, 141, 141, 158, 170, 170, 288, 288, 291, 346, 368, 377, 377], "ζ = 1/4*": [31, 31, 54, 139, 139, 165, 170, 170, 288, 288, 291, 340, 369, 376, 376], "ζ = 1/2": [59, 59, 98, 134, 134, 168, 168, 184, 287, 287, 290, 324, 371, 376, 376], "ζ = 3/4*": [78, 78, 121, 130, 130, 167, 167, 210, 288, 288, 288, 303, 373, 374, 374], "ζ = 1": [84, 84, 128, 128, 128, 166, 166, 226, 287, 288, 288, 291, 374, 374, 374]}}, "density_of_states": {"bin_width_cm-1": 20, "percent_of_modes": [0, 0, 1, 2, 5, 9, 5, 9, 9, 4, 5, 5, 0, 3, 11, 6, 7, 7, 8, 5]}, "mean_frequency_cm-1": 235, "mean_frequency_by_element_cm-1": {"Nd": 119, "Co": 239, "Si": 272}, "debye_temperature_of_the_mean_frequency_K": 450, "widest_gap_cm-1": 18, "branch_groups": [{"branches": 8, "range_cm-1": [0, 245], "kinetic_energy_percent": {"Si": 39, "Nd": 36, "Co": 25}}, {"branches": 7, "range_cm-1": [263, 390], "kinetic_energy_percent": {"Si": 84, "Co": 15}}], "zero_point_energy_meV_per_atom": 43.7, "vibrational_free_energy_meV_per_atom": {"50 K": 43, "100 K": 41, "200 K": 29, "298 K": 6, "600 K": -103, "1000 K": -307}, "vibrational_entropy_J_per_K_mol_atoms": {"50 K": 1.6, "100 K": 6.8, "200 K": 17.6, "298 K": 26.0, "600 K": 42.3, "1000 K": 54.8}, "isochoric_heat_capacity_J_per_K_mol_atoms": {"50 K": 4.1, "100 K": 11.4, "200 K": 19.4, "298 K": 22.1, "600 K": 24.2, "1000 K": 24.7}, "isochoric_specific_heat_at_298_K_J_per_g_K": 0.385, "mean_on_site_force_constant_N_per_m": {"Nd": 140, "Co": 225, "Si": 134}, "rms_displacement_along_one_axis_at_298_K_Å": {"Nd": 0.07, "Co": 0.063, "Si": 0.08}, "rms_displacement_along_one_axis_at_0_K_Å": {"Nd": 0.033, "Co": 0.037, "Si": 0.051}, "rms_displacement_by_axis_at_298_K_Å": {"Nd": {"c": 0.071, "perpendicular to c": 0.069}, "Co": {"c": 0.061, "perpendicular to c": 0.064}, "Si": {"c": 0.071, "perpendicular to c": 0.084}}}, "structure": {"cell": {"a": 4.117, "c": 9.574}, "sites": [["Nd", "2a", 0, 0, 0], ["Co", "2a", 0, 0, 0.3427], ["Si", "2a", 0, 0, 0.5776], ["Si", "4b", 0, 0.5, 0.2436]], "relaxed_in": "r²SCAN", "starting_structure": "a calculated one from the Materials Project"}, "ground_state": {"method": "r²SCAN", "program": "our DFT code", "energy_above_hull_meV_per_atom": 0, "magnetic_order_without_4f_moments": "none"}, "notes_on_the_results": {"notes": ["The zone's boundary is listed only where a wave doubles the cell. The softest mode there has 88% of its kinetic energy on Nd and 12% on Si, and moves the atoms mostly perpendicular to c. Nd moves furthest."]}, "run_times": {"this_property": ["Our DFT code, r²SCAN single point (5 atoms, 1,152 k-points): 11 s on 4 vCPUs (Intel Xeon 6975P-C).", "Our DFT code, r²SCAN single point, 58 runs: from 20 s (5 atoms, 1,152 k-points) to 2.8 min (20 atoms, 288 k-points) on 16 vCPUs, summing to 67 min.", "phonopy, phonon spectrum and thermal properties from given force constants (5 atoms): 1 s on 4 vCPUs (AMD EPYC).", "phonopy, phonon density of states from given force constants (5 atoms): 1 s on 4 vCPUs (AMD EPYC).", "phonopy, phonon dispersion from given force constants (5 atoms): 2 s on 4 vCPUs (AMD EPYC).", "Together these used 18 vCPU-hours."]}}